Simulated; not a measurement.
{"formula": "RaNi2(AsO4)2", "space_group": "R-3", "property": "band gap", "method": {"name": "HSE06, without phonons or spin–orbit coupling, but for the values that name the coupling", "program": "dft", "known_error": "In our tests on 44 magnetic insulators of 3d metals, HSE06 missed the measured gap, mostly an edge of absorption, by 0.7 eV on average, and was usually too wide."}, "notes": ["Whether the gap is direct is judged in the zone of the magnetic cell, which is twice as large as the crystal's primitive cell and folds its bands.", "Excitations within a partly filled d shell can absorb light far below this gap.", "That is with the moments along c, and is only an estimate, since a magnet's band edges may be other states in the two methods.", "The remaining notes are on the crystal's structure and ground state.", "Nearly all the compounds of Ra from which the hull is built are copies of like elements' compounds, so a missing competing phase is likelier than usual.", "r²SCAN+U can choose the wrong magnetic order, or give one to a crystal that really has none."], "values": {"band_gap_eV": 4.78, "gap_type": "direct", "least_direct_gap_eV": 4.78, "band_gap_with_spin_orbit_eV": 4.77, "sizes_of_the_largest_moments_within_atomic_spheres_μB": {"Ni": 1.73}}, "structure": {"cell": {"a": 4.976, "c": 24.39}, "sites": [["Ra", "3a", 0, 0, 0], ["Ni", "6c", 0, 0, 0.1684], ["As", "6c", 0, 0, 0.4293], ["O", "6c", 0, 0, 0.361], ["O", "18f", -0.0023, 0.341, 0.7841]], "relaxed_in": "r²SCAN+U (U = 2.4 eV on Ni)", "starting_structure": "a guess, made by putting other elements into another crystal's structure, with its cell estimated from like compounds, by learned potentials and a fit to DFT's volumes"}, "ground_state": {"method": "r²SCAN+U", "program": "dft", "energy_above_hull_meV_per_atom": 0, "band_gap_eV": 3.7, "band_gap_with_spin_orbit_eV": 3.69, "magnetic_order": "antiferromagnetic"}, "notes_on_the_results": {"notes": ["The gap with spin–orbit coupling is HSE06's, less the 0.01 eV that the coupling takes from the gap in r²SCAN+U on this structure."]}, "run_times": {"this_property": ["HSE06 single point with band energies (26 atoms, 12 k-points, bands at 2 k-points, spin-polarised): 53 s on 32 vCPUs (Intel Xeon)."]}}